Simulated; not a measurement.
{"formula": "Ce2RhIn8", "space_group": "P4/mmm", "property": "orbital make-up of the electronic states", "method": {"name": "r²SCAN, with Löwdin's projections of the states", "program": "our DFT code", "known_error": "In our tests on 61 crystals, our DFT code and VASP agreed within 0.05 eV on a centre and 1 point on a share nine times in ten, but another choice of orbitals often changes a share by 10 to 60% of itself, and typically moves a centre by 0.1 eV, or by 0.3 for an early metal's d and 0.7 for a metal's p."}, "notes": ["Our DFT code projects the states on free atoms' orbitals, made orthogonal by Löwdin's method, and our own script averages over energy, so counts and shares are approximate.", "A shell's centre is the mean energy of the middle 80% of its filled states, over all its element's atoms, and its marks are the means around their 10% and 90% points. Its count includes its share of the bonds, so a formally empty shell has one too.", "Energies are from the Fermi level, and states are counted down to −12 eV, or −17 for Ce 5d, In 5s and In 5p. A shell may have gaps between its marks, so its centre is a mean and needn't be a level. Weight in a distant band can pull a mark far out, and the centre too.", "Densities of states are of both spins, and are converged to about 5%, except beside narrow peaks and in dips. Those at the Fermi level are averaged over about 0.1 eV, so beside a steep edge they take in its tail.", "The rest of the states lies in shells that aren't named, such as most elements' outer s, or in no orbital, as between the atoms. Most metals' empty p shells aren't projected on, so their neighbours' counts and shares take in part of that weight.", "The d shell of Ce is wide enough to take in part of the neighbours' states, so its weight in the filled states and at the Fermi level can be too high.", "These states are calculated without spin–orbit coupling, which would split Ce 4f and In 5p.", "The remaining notes are on the crystal's structure and ground state.", "r²SCAN leaves the 4f electron of trivalent Ce at the Fermi level, which can make an insulator a metal. A partly filled 4f shell has several states in r²SCAN, and a calculation can end in one that is up to 0.1 eV per atom above the lowest.", "r²SCAN can give a metal moments that are too large, or that the real one lacks, and can choose the wrong order."], "structure": {"cell": {"a": 4.695, "c": 12.225}, "sites": [["Ce", "2g", 0, 0, 0.3073], ["Rh", "1a", 0, 0, 0], ["In", "2e", 0, 0.5, 0.5], ["In", "2h", 0.5, 0.5, 0.3059], ["In", "4i", 0, 0.5, 0.1201]], "relaxed_in": "r²SCAN", "starting_structure": "a measured one from the Crystallography Open Database"}, "values": {"filled_shells": {"Ce 5d": {"electrons_per_atom": 2.6, "centre_eV": -2.24, "lower_mark_eV": -5.8, "upper_mark_eV": -0.5}, "Ce 4f": {"electrons_per_atom": 1.1, "centre_eV": -0.44, "lower_mark_eV": -1.2, "upper_mark_eV": -0.2}, "Rh 4d": {"electrons_per_atom": 8.4, "centre_eV": -2.39, "lower_mark_eV": -3.9, "upper_mark_eV": -1.2}, "In 5s": {"electrons_per_atom": 1.1, "centre_eV": -5.46, "lower_mark_eV": -8.0, "upper_mark_eV": -2.4}, "In 5p": {"electrons_per_atom": 1.8, "centre_eV": -2.86, "lower_mark_eV": -6.9, "upper_mark_eV": -0.7}}, "states_at_the_fermi_level_per_eV_per_atom": 0.51, "mean_states_per_eV_per_atom_in_ranges_from_the_fermi_level": {"−1.5 to 0 eV": 0.66, "−0.3 to 0 eV": 0.48, "0 to 0.3 eV": 0.6, "0 to 1.5 eV": 1.41}, "shares_at_the_fermi_level_percent": {"In 5p": 34, "Ce 4f": 33, "Ce 5d": 17, "In 5s": 8, "Rh 4d": 6, "the rest": 2}, "states_at_the_fermi_level_per_eV_per_atom_of_its_element": {"Ce 5d": 0.47, "Ce 4f": 0.91, "Rh 4d": 0.35, "In 5s": 0.059, "In 5p": 0.24}}, "ground_state": {"method": "r²SCAN", "program": "our DFT code", "energy_above_hull_meV_per_atom": 0, "magnetic_order": "antiferromagnetic"}, "notes_on_the_results": {"notes": ["Within 1.5 eV of the Fermi level the density of states, per eV and atom and averaged over about 0.1 eV, is highest (3.32) at +1.35 eV. Within 1.5 eV of the Fermi level it is lowest (0.46) at −0.10 eV."]}, "run_times": {"this_property": ["Our DFT code, r²SCAN single point with density of states (22 atoms, 108 k-points, 600-point k-mesh for the density of states, spin-polarised): 1.8 min on 16 vCPUs (AMD EPYC)."]}}